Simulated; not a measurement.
{"formula": "LaMnInS3", "space_group": "Pnma", "property": "altermagnetism and spin splitting", "method": {"name": "r²SCAN", "program": "dft", "known_error": "Its classing of a given order agreed with a second analysis for all 137 antiferromagnets in our tests, so it is as sure as the calculated order and structure."}, "notes": ["These values belong to the calculated collinear order, which may well not be the real one, and another order would have others.", "The remaining notes are on the crystal's structure and ground state.", "r²SCAN can choose the wrong magnetic order, or give one to a crystal that really has none."], "caution": "The crystal's structure or ground state is in some doubt; see the notes after the results.", "values": {"is_altermagnet": false, "largest_spin_moment_within_a_sphere_μB": 4.05, "best_other_order_less_best_altermagnet_meV_per_magnetic_atom": -55}, "structure": {"cell": {"a": 11.667, "b": 4.254, "c": 11.91}, "sites": [["La", "4c", 0.0115, 0.25, 0.1728], ["Mn", "4c", 0.2578, 0.25, 0.8119], ["In", "4c", 0.161, 0.25, 0.525], ["S", "4c", 0.1076, 0.25, 0.9451], ["S", "4c", 0.2713, 0.25, 0.2135], ["S", "4c", 0.4596, 0.25, 0.8388]], "relaxed_in": "r²SCAN", "starting_structure": "a calculated one from the Open Quantum Materials Database"}, "ground_state": {"method": "r²SCAN", "program": "dft", "energy_above_hull_meV_per_atom": 68, "magnetic_order": "antiferromagnetic"}, "notes_on_the_results": {"notes": ["In the calculated order, spins are opposed in all of the Mn–Mn pairs at 4.25 Å and in all at 6.02 Å. The real crystal's pattern can be another.", "It isn't an altermagnet, since a translation takes one spin's atoms to the other's, which makes the two spins' bands the same at every k-point. Of the orders that were searched, the best altermagnet lies 55 meV per Mn higher. That compares the best order of each sort on the structure and k-points of the search's rougher runs, and so leaves out what each gains by relaxing.", "The remaining notes are on the crystal's structure and ground state.", "In its magnetic order, a distortion shifts atoms by up to 0.03 Å, which is averaged out in the structure that is given.", "Without a U, the gap in r²SCAN of a compound with moments on an open d shell can be several times too narrow."]}}